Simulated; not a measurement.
{"formula": "Y6Sb5Se", "space_group": "C2/m", "property": "electric field gradients and quadrupole couplings", "method": {"name": "r²SCAN+rVV10", "program": "dft", "known_error": "In our tests on 74 crystals, 83 quadrupole couplings of various elements lay typically 10% from the measured ones, and within 25% four times in five, though small ones can be far off."}, "notes": ["Spin–orbit coupling is left out, which can move the gradients at and beside Sb. In our tests it moved some heavy elements' by next to nothing, and Bi's in Bi₂Se₃ by over half."], "caution": "Some of these results are doubtful; see the notes after them.", "values": {"sites": null}, "structure": {"cell": {"a": 7.489, "b": 12.977, "c": 7.489, "beta": 109.45}, "sites": [["Y", "4i", 0.2541, 0, 0.75], ["Y", "8j", 0.2469, 0.3354, 0.7473], ["Sb", "2a", 0, 0, 0], ["Sb", "4g", 0, 0.3318, 0], ["Sb", "4h", 0, 0.1664, 0.5], ["Se", "2d", 0, 0.5, 0.5]], "relaxed_in": "r²SCAN+rVV10", "starting_structure": "a calculated one from the Alexandria database"}, "ground_state": {"method": "r²SCAN+rVV10", "program": "dft", "energy_above_hull_meV_per_atom": 0, "magnetic_order": "none"}, "notes_on_the_results": {"notes": ["The gradients are for atoms at rest. Vzz is the tensor's principal value of largest size, in 10²¹ V/m², and η its asymmetry. C_Q is the size of eQVzz/h, for ¹²¹Sb, which has spin 5/2 and Q = −543 mb (Stone, IAEA, INDC(NDS)-0833, 2021). A site's number counts its element's sites in the structure's order. None is given as a value, since a gradient at Sb didn't settle.", "At Sb1, Vzz = +1.28 at 44° to its shortest bond (to Y) and η = 0.38, so ¹²¹Sb has C_Q = 16.8 MHz and its highest NQR line at 4.90 MHz. A coarser mesh of k-points changes it by 12%.", "The gradient at Sb2 didn't settle, since its Vzz of about +0.86 changes by 0.24 on a coarser mesh of k-points.", "At Sb3, Vzz = −1.17 at 53° to its shortest bond (to Y) and η = 0.28, so ¹²¹Sb has C_Q = 15.4 MHz and its highest NQR line at 4.55 MHz. A coarser mesh of k-points changes it by 20%.", "By Löwdin's projections, Sb1's p orbital along the axis of Vzz holds 1.34 electrons, and the two across it 1.34 each on average; Sb3's p orbital along the axis of Vzz holds 1.34 electrons, and the two across it 1.34 each on average. These counts move charge from anions to cations, so they compare only between sites with like neighbours, and to about 0.03 electron. In our tests an imbalance of under 0.2 electron followed the gradient poorly.", "Vzz at other sites: Y1 +3.29, Y2 +3.33, Se −0.15 (with η = 0.88, so of unsure sign). Vzz at Se is unsure, since it changes much with the k-points.", "At another element's site that isn't called unsure, a coarser mesh of k-points may change the gradient by up to a quarter, or by 0.04 × 10²¹ V/m² where it is small."]}, "run_times": {"this_property": ["r²SCAN+rVV10 single point with electric field gradients, 2 runs (12 atoms): 18 s (288 k-points) and 25 s (576 k-points) on 16 vCPUs (AMD EPYC).", "r²SCAN+rVV10 single point (12 atoms, 288 k-points): 28 s on 16 vCPUs (AMD EPYC).", "Together these used 19 vCPU-minutes."]}}